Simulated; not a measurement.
{"material": "amorphous Hf₅₁Zr₂₅Al₁₄Ti₁₀ oxide", "family": "amorphous high-κ oxides", "design": {"base": "Hf", "second": "Zr", "second_percent": 25, "third": "Al", "third_percent": 14, "fourth": "Ti", "fourth_percent": 10, "nitrogen": 0}, "nominal_atomic_percent": {"Al": 4.78, "Hf": 17.41, "O": 65.87, "Ti": 3.41, "Zr": 8.53}, "method": "The learned potential PET-MAD-S 1.6 cooled 6 melts of about 99 atoms (starting temperature 3900 to 4400 K) at 86 to 96 K/ps, with its pressure corrected to DFT's, to 45% of their starting temperature, and then to 300 K in a few ps. r²SCAN+rVV10 then relaxed each glass's atoms and volume at 0 K. Springs kept the hot anions from pairing. So fast a quench leaves more disorder than a real glass has, and the composition may really crystallise or unmix. VASP then calculated the cells in r²SCAN+rVV10 at one k-point, without spin. A cell counts as relaxed if no force is over 0.15 eV/Å. A learned potential proposes how the ions follow a strain or a field, and directions in which it slides are pinned. That can leave one cell's modulus a fifth too high. The moduli are Voigt's averages, an upper bound. Neighbours are counted within 1.32 times the cation's usual distance to its three nearest anions, and their means are over the cations. The mean bond length averages each kind of bond's median. The formation energy is from the elements' crystals and molecules, whose runs had their own cutoff and k-meshes, with no correction. The electrons' responses are plain r²SCAN's. The spectrum is of independent electrons on a finer mesh, with the empty bands raised by HSE06's shift. Tauc's line is fitted where α is 30,000 to 200,000 per cm, and no gap is given where it ends well below the cells' lowest transitions. The index is at 633 nm, from ε∞ in a finite field, with that spectrum's dispersion.", "check_against_measurements": {"summary": "Against measurements on dense films and bulk glasses of oxides and oxynitrides, this method's mean error, and its root-mean-square error in a change, were: density 1% low and 5% (45 cases); Young's modulus 18% low and 21% (29 cases); index 1% high and 3% (34 cases); dielectric constant κ 3% low and 37% (76 cases); Tauc gap 13% low and 23% (31 cases, and 1 with no value). Over amorphous materials of all sorts, they were 1% high and 2% for 50 bond lengths, and 1% high and 13% for 53 coordination numbers. No formation energy or thermal conductivity was compared.", "properties": {"density": {"bar": "met", "least_change_taken_as_resolved": "12%"}, "Young's modulus": {"bar": "missed, with an error in a change of 21% (23% among films), against a bar of 11% and 64% for predicting no change", "least_change_taken_as_resolved": "26%"}, "refractive index": {"bar": "missed, with an error in a change of 4.1% among films, against a bar of 3.5% and 19% for predicting no change", "least_change_taken_as_resolved": "7%"}, "dielectric constant κ": {"bar": "missed, with an error in a change of 37% (45% among films), against a bar of 15% and 90% for predicting no change", "least_change_taken_as_resolved": "57%"}, "Tauc gap": {"bar": "missed, with an error in a change of 23%, against a bar of 9% and 39% for predicting no change", "least_change_taken_as_resolved": "26%"}, "mean bond length": {"bar": "missed, with an error in a change of 2.7% among films, against a bar of 2% and 22% for predicting no change", "least_change_taken_as_resolved": "4%"}, "mean coordination number": {"bar": "missed, with an error in a change of 13% (15% among films), against a bar of 10% and 69% for predicting no change", "least_change_taken_as_resolved": "17%"}}}, "density_g_per_cm3": {"mean": 7.351, "standard_error": 0.089, "cells": 6}, "youngs_modulus_gpa": {"mean": 154.126, "standard_error": 7.169, "cells": 6}, "refractive_index": {"mean": 2.108, "standard_error": 0.015, "cells": 4}, "static_dielectric_constant": {"mean": 18.874, "standard_error": 1.187, "cells": 4}, "tauc_gap_ev": {"mean": 4.391, "standard_error": 0.062, "cells": 4}, "mean_coordination": {"mean": 6.163, "standard_error": 0.053, "cells": 6}, "mean_bond_length_angstrom": {"mean": 2.068, "standard_error": 0.004, "cells": 6}, "formation_energy_ev_per_atom": {"mean": -3.614, "standard_error": 0.008, "cells": 6}, "reuss_lower_bound_on_youngs_modulus_gpa": 138.312, "neighbours": {"Al": {"O": {"number": 4.929, "median_distance_angstrom": 1.839}}, "Hf": {"O": {"number": 6.462, "median_distance_angstrom": 2.107}}, "O": {"Al": {"number": 0.352, "median_distance_angstrom": 1.839}, "Hf": {"number": 1.714, "median_distance_angstrom": 2.107}, "Ti": {"number": 0.276, "median_distance_angstrom": 1.928}, "Zr": {"number": 0.849, "median_distance_angstrom": 2.129}}, "Ti": {"O": {"number": 5.4, "median_distance_angstrom": 1.928}}, "Zr": {"O": {"number": 6.529, "median_distance_angstrom": 2.129}}}, "spectrum": {"note": "Near and below the gap it includes the defect states that so fast a quench leaves.", "photon_energy_ev": [3.4, 3.9, 4.4, 4.9, 5.4, 5.9, 6.4, 6.9, 7.4], "epsilon_2": [0.0, 0.0, 0.014, 0.163, 0.67, 1.126, 1.94, 3.014, 4.077]}, "notes_on_the_results": {"remarks": ["HSE06's highest filled and lowest empty levels at Γ, which may be a defect's, lie 4.06, 4.74, 4.62, 4.38 eV apart in the cells. It puts the six levels on each side of the gap 1.25 eV further apart, on average, than r²SCAN does.", "Tauc's line is fitted to the cells' mean r²SCAN spectrum of independent electrons, raised by that much, where α is 30,000 to 200,000 cm⁻¹. α first reaches 10,000 cm⁻¹ at 4.80 eV and 100,000 cm⁻¹ at 5.65 eV.", "The cells' own indices are 2.143, 2.070, 2.119, 2.100, and those cells' mean density is 7.261 g/cm³."]}, "run_times": ["melt and quench on the learned potential PET-MAD-S 1.6 (with VASP's single points, to correct its pressure), 6 runs (97 to 102 atoms): 5,152 to 6,897 s each on 4 vCPUs (AMD EPYC).", "r²SCAN+rVV10 relaxation in VASP, 6 runs (97 to 102 atoms): 321 to 2,517 s each on 16 vCPUs (AMD EPYC, Intel Xeon).", "r²SCAN response to a field in VASP, 4 runs (97 to 102 atoms): 1,004 to 2,507 s each on 16 vCPUs (AMD EPYC, Intel Xeon).", "r²SCAN+rVV10 force constants in VASP, 4 runs (97 to 102 atoms): 583 to 911 s each on 16 vCPUs (AMD EPYC, Intel Xeon).", "r²SCAN+rVV10 elastic constants in VASP, 6 runs (97 to 102 atoms): 1,076 to 1,854 s each on 16 vCPUs (AMD EPYC, Intel Xeon).", "HSE06 levels in VASP, 4 runs (97 to 102 atoms): 274 to 349 s each on 16 vCPUs (AMD EPYC).", "r²SCAN optical spectrum in VASP, 4 runs (97 to 102 atoms): 564 to 1,272 s each on 16 vCPUs (AMD EPYC, Intel Xeon)."]}